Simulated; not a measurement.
{"formula": "Ca4MnN4", "space_group": "Pnma", "property": "relaxed structure and formation energy", "method": {"name": "r²SCAN", "program": "dft", "known_error": "On compounds other than oxides and halides in our tests, it missed measured formation enthalpies by 0.06 eV per atom and volumes by 1.6% on average. Its competing phases and elements may have used any of our builds. Put on one zero, their energies agreed within 0.13 meV per atom in nine of ten, but about one magnetic run in fifty ended in another state."}, "notes": ["A learned potential took the relaxation's first steps, and DFT finished it. No distortion of lower symmetry was looked for, except any that an order of spins or orbitals brings, so the crystal may be unstable against one.", "The hull is built from a list of measured and predicted phases of these elements, in the same method. Most of those were relaxed by a learned potential and then loosely by DFT, which in a few left the potential's cell as it was.", "In our tests the cohesive energies of 22 transition metals missed by 0.4 eV per atom on average, and a compound carries its elements' errors in proportion.", "A label such as Ca1 counts that element's sites, in the structure's order.", "The formation energy is relative to fcc Ca, antiferromagnetic δ-Mn (lower in r²SCAN than its usual form) and N₂ molecules.", "The relaxed crystal is itself among the listed phases, one from the Materials Project.", "Its gap is called direct or indirect in the zone of the magnetic cell, which is twice as large as the crystal's primitive cell and folds its bands.", "r²SCAN can choose the wrong magnetic order, or give one to a crystal that really has none."], "caution": "Some of these results are doubtful; see the notes after them.", "values": {"formation_energy_eV_per_atom": -0.967, "energy_above_hull_meV_per_atom": 66, "cohesive_energy_eV_per_atom": 4.38, "band_gap_eV": 0.69, "gap_is_direct": true, "least_direct_gap_eV": 0.69, "density_g_per_cm3": 3.08, "volume_Å3_per_atom": 16.26, "magnetic_order": "antiferromagnetic", "kind_of_order_is_decided_in_this_method": true, "net_moment_μB_per_formula_unit": 0.0, "dimensions_of_bonding": 3, "is_polar": false, "nearest_neighbours_Å": {"Mn–N": 1.66, "Ca–N": 2.27}, "neighbours": {"Ca1": "5 N at 2.38 to 2.50 Å [distorted CaN₅ square pyramid]", "Ca2": "5 N (4 at 2.32 to 2.55 and 1 at 3.16 Å) [distorted CaN₅ square pyramid]", "Ca3": "4 N (1 at 2.27, 1 at 2.46 and 2 at 2.55 Å) [CaN₄, with angles of 92, 101, 130 and 148°]", "Ca4": "6 N at 2.46 to 3.02 Å and 2 Mn at 3.02 and 3.10 Å", "Mn": "3 N (1 at 1.66, 1 at 1.68 and 1 at 1.78 Å) [MnN₃ trigonal plane]", "N1": "5 Ca at 2.27 to 2.46 Å", "N2": "1 Mn at 1.68 Å and 5 Ca (3 at 2.55, 1 at 2.79 and 1 at 3.02 Å)", "N3": "1 Mn at 1.78 Å and 5 Ca (2 at 2.46, 2 at 2.47 and 1 at 2.51 Å)", "N4": "1 Mn at 1.66 Å and 5 Ca (4 at 2.47 to 2.50 and 1 at 3.16 Å)"}, "shortest_distances_of_other_pairs_Å": {"Ca–Mn": 2.95, "Ca–Ca": 3.26}, "lowest_mixture_of_other_formulas": [{"formula": "Ca5MnN5", "space_group": "Pbcm", "share_of_atoms": 0.611, "formation_energy_eV_per_atom": -1.027, "structure_is_by_analogy": true}, {"formula": "Ca3MnN3", "space_group": "Cmcm", "share_of_atoms": 0.389, "formation_energy_eV_per_atom": -1.044, "structure_is_from": "the Materials Project"}], "energy_above_that_mixture_meV_per_atom": 66}, "structure": {"cell": {"a": 11.037, "b": 4.892, "c": 10.844}, "sites": [["Ca", "4c", 0.0599, 0.25, 0.1122], ["Ca", "4c", 0.2309, 0.25, 0.4748], ["Ca", "4c", 0.3696, 0.25, 0.1573], ["Ca", "4c", 0.4029, 0.25, 0.8162], ["Mn", "4c", 0.1309, 0.25, 0.8504], ["N", "4c", 0.0751, 0.25, 0.3309], ["N", "4c", 0.1762, 0.25, 0.7029], ["N", "4c", 0.2369, 0.25, 0.9746], ["N", "4c", 0.4865, 0.25, 0.6053]], "relaxed_in": "r²SCAN", "before_relaxation": {"source": "a calculated one from the Materials Project", "space_group": "Pnma", "cell": {"a": 11.155, "b": 4.925, "c": 10.911}, "sites": [["Ca", "4c", 0.0594, 0.25, 0.1115], ["Ca", "4c", 0.2301, 0.25, 0.4741], ["Ca", "4c", 0.3709, 0.25, 0.1581], ["Ca", "4c", 0.4024, 0.25, 0.8148], ["Mn", "4c", 0.1316, 0.25, 0.8494], ["N", "4c", 0.0752, 0.25, 0.3307], ["N", "4c", 0.1764, 0.25, 0.7008], ["N", "4c", 0.2371, 0.25, 0.9738], ["N", "4c", 0.4867, 0.25, 0.606]]}}, "notes_on_the_results": {"notes": ["Through its 4 to 6 N, each Ca shares edges with 4 to 7 Ca and 0 to 2 Mn, and corners with 6 to 10 Ca (Ca–N–Ca 82 to 177°) and 0 to 4 Mn. Through its 3 N, Mn shares edges with 3 Ca, and corners with 9 Ca.", "Another structure of this formula, one from the Materials Project in space group P-1, lies 7 meV per atom above the crystal.", "Without a U, the gap in r²SCAN of a compound with moments on an open d shell can be several times too narrow."]}, "run_times": {"relaxation_and_ground_state": ["The learned potential PET-OMat, first guess at the structure, which DFT may not use (36 atoms): 14 s on 4 vCPUs (AMD EPYC).", "r²SCAN single point, 2 runs (36 atoms): 26 s (32 k-points, light settings) and 43 s (16 k-points, spin-polarised) on 4 vCPUs (AMD EPYC).", "r²SCAN single point, 20 runs (spin-polarised): from 16 s (36 atoms, 32 k-points, light settings) to 65 s (36 atoms, 72 k-points, light settings) on 16 vCPUs (AMD EPYC), summing to 13 min.", "r²SCAN relaxation (36 atoms, 32 k-points, spin-polarised, 7 steps): 56 s on 16 vCPUs (AMD EPYC).", "r²SCAN single point with band energies, 2 runs (72 atoms, 36 k-points, spin-polarised): 65 s (bands at 11 k-points) and 2.8 min (bands at 50 k-points) on 16 vCPUs (AMD EPYC).", "Together these used 4.9 vCPU-hours."]}}